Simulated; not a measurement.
{"material": "amorphous La₀.₉Si₀.₁O₁.₁₃N₀.₂₈ on GaN", "family": "amorphous insulators on GaN and silicon carbide", "design": {"channel": "GaN", "host": "La", "guest": "Si", "share": 0.1, "nitrogen": 0.2}, "what": "one cell of amorphous La₀.₉Si₀.₁O₁.₁₃N₀.₂₈", "formula": "La35N11O44Si4", "method": "Quenched from the melt with the learned potential PET-MAD, which also gave the vibrations, and relaxed with its cell in r²SCAN (our DFT code). The gap with vibrations is from one snapshot, so its difference from the gap at rest is noisy. A gap is at Γ. It passes over one filled level for every 20 anions, and up to as many empty ones that are spread over fewer than ten atoms. The optical permittivity is from r²SCAN in VASP.", "check_against_measurements": {"summary": "Barriers for holes were compared with 18 photoemission values from three groups, mostly of simple oxides on GaN. A change of insulator within one group's values was 0.63 eV off, against 1.03 eV for predicting no change, but among the metal oxides alone it was hardly better than predicting no change. Barriers for electrons failed the same check (1.6 eV off, no better than no change), and oxynitrides, the interface's own dipole and the other properties are unchecked.", "properties": {"barrier for holes": {"bar": "missed, with an error in a change of 0.63 eV, where 0.5 was allowed and predicting no change gives 1.03", "least_change_taken_as_resolved": "0.65 eV"}}, "failed": {"barrier for electrons": "an error in a change of 1.63 eV, against a bar of 0.50 and 1.60 for predicting no change"}}, "known_limit": "Against 12 measured cases on GaN and SiC, ten of this method's conduction edges were within about 0.8 eV, as often high as low. MgO's was about 3 eV too low, and that of an oxide of Al and Ti 1.5 eV too high. So a change in the barrier for electrons between insulators was no better than predicting none.", "caveats": ["By our own rule, a cell is partly crystallised if its cations' strongest Bragg peak is over half a perfect crystal's. Glassy ones have 0.15 to 0.4 of it, and some lie between.", "The hybrid's gaps of these glasses can miss those of real films by about 2 eV either way. Silica's is 9.9 eV against a measured 8.9 (Afanas'ev and Stesmans, 2000), and MgO's barriers on GaN are 2.3 eV for holes and 0.1 for electrons, against a measured 1.2 and 2.8 (Supardan and colleagues, 2019)."], "quench_ps": 13.8, "partly_crystallised": false, "density_g_cm3": 5.557, "optical_permittivity_zz": 4.303, "gap_ev": {"r2scan": 2.467, "hse06": 3.248, "dielectric_dependent_pbe0": 3.847, "dielectric_dependent_pbe0_with_vibrations": 3.682}, "cations": {"La": {"anions_around": 6.0, "median_bond_angstrom": 2.475}, "Si": {"anions_around": 4.0, "median_bond_angstrom": 1.669}}, "largest_force_left_ev_angstrom": 0.034, "structure_from_learned_potential": {"lattice_angstrom": [[11.901, 0.0, 0.0], [0.0, 11.901, 0.0], [0.0, 0.0, 11.901]], "sites_fractional": [["O", 0.162, 0.0741, 0.8442], ["La", 0.9732, 0.0867, 0.104], ["La", 0.8405, 0.7624, 0.7312], ["O", 0.3135, 0.3301, 0.3435], ["La", 0.1738, 0.7567, 0.7642], ["Si", 0.5118, 0.1381, 0.074], ["O", 0.3967, 0.0637, 0.0826], ["O", 0.4389, 0.9438, 0.4492], ["La", 0.2689, 0.1911, 0.2098], ["O", 0.1204, 0.0615, 0.5923], ["La", 0.4836, 0.3868, 0.0253], ["La", 0.8388, 0.2968, 0.6462], ["La", 0.7666, 0.8223, 0.2723], ["N", 0.4527, 0.5467, 0.408], ["O", 0.4135, 0.8036, 0.1455], ["La", 0.2235, 0.5501, 0.9991], ["O", 0.7998, 0.6732, 0.9246], ["La", 0.1656, 0.2712, 0.8815], ["La", 0.9778, 0.0585, 0.7558], ["O", 0.8896, 0.0957, 0.9374], ["O", 0.3144, 0.593, 0.1811], ["O", 0.2858, 0.3566, 0.025], ["N", 0.5866, 0.7693, 0.3411], ["Si", 0.458, 0.0698, 0.5002], ["La", 0.9597, 0.0751, 0.4149], ["N", 0.6238, 0.8125, 0.8743], ["La", 0.4335, 0.7513, 0.9625], ["La", 0.5242, 0.2309, 0.7562], ["La", 0.7545, 0.52, 0.0757], ["N", 0.2341, 0.7654, 0.9627], ["O", 0.8792, 0.1152, 0.5837], ["Si", 0.9838, 0.5796, 0.1926], ["O", 0.594, 0.4568, 0.1858], ["La", 0.4835, 0.9411, 0.2504], ["La", 0.5037, 0.6332, 0.2237], ["O", 0.613, 0.0553, 0.1234], ["La", 0.4, 0.7356, 0.4868], ["O", 0.8896, 0.1968, 0.2559], ["N", 0.005, 0.2925, 0.7493], ["La", 0.2146, 0.9602, 0.4359], ["O", 0.6749, 0.8108, 0.6076], ["O", 0.8721, 0.6624, 0.1869], ["O", 0.5477, 0.1407, 0.4282], ["O", 0.8283, 0.7077, 0.4254], ["La", 0.3441, 0.4846, 0.6913], ["La", 0.8997, 0.3765, 0.3372], ["O", 0.4911, 0.2318, 0.179], ["O", 0.2869, 0.9713, 0.2572], ["N", 0.1822, 0.5478, 0.7959], ["O", 0.0078, 0.8464, 0.8212], ["O", 0.6992, 0.1772, 0.7096], ["La", 0.7149, 0.0213, 0.9206], ["O", 0.4645, 0.6664, 0.6679], ["La", 0.9759, 0.7802, 0.0084], ["La", 0.1742, 0.2616, 0.5231], ["O", 0.6583, 0.4399, 0.9361], ["O", 0.803, 0.9557, 0.7449], ["O", 0.3073, 0.2612, 0.7363], ["O", 0.336, 0.1275, 0.5103], ["N", 0.5441, 0.1956, 0.9505], ["O", 0.9306, 0.4568, 0.1511], ["O", 0.7176, 0.3357, 0.3919], ["O", 0.1384, 0.1472, 0.3538], ["La", 0.2412, 0.9755, 0.9934], ["La", 0.5132, 0.8528, 0.7155], ["O", 0.6381, 0.6921, 0.0725], ["La", 0.6985, 0.157, 0.2836], ["La", 0.7139, 0.0153, 0.5752], ["La", 0.5166, 0.3632, 0.359], ["N", 0.7878, 0.8737, 0.0447], ["La", 0.0436, 0.4887, 0.6736], ["O", 0.0251, 0.5514, 0.3237], ["O", 0.4332, 0.5581, 0.9223], ["O", 0.7667, 0.5735, 0.6651], ["La", 0.6179, 0.5587, 0.7956], ["O", 0.5022, 0.0506, 0.6311], ["O", 0.1405, 0.1592, 0.0628], ["La", 0.2162, 0.776, 0.1895], ["O", 0.0748, 0.9196, 0.1011], ["O", 0.0129, 0.691, 0.6413], ["N", 0.0811, 0.6385, 0.1135], ["Si", 0.7109, 0.7704, 0.9821], ["N", 0.7699, 0.0049, 0.3721], ["La", 0.248, 0.5113, 0.3583], ["O", 0.9799, 0.3259, 0.4975], ["N", 0.2022, 0.4602, 0.5537], ["La", 0.2871, 0.047, 0.702], ["O", 0.2307, 0.7296, 0.3909], ["O", 0.3766, 0.9257, 0.8402], ["La", 0.0182, 0.7137, 0.4498], ["O", 0.2878, 0.8564, 0.6162], ["O", 0.5341, 0.4124, 0.7039], ["La", 0.6691, 0.6474, 0.5012], ["O", 0.0337, 0.8936, 0.3881]]}, "structure_after_r2scan": {"lattice_angstrom": [[12.042, 0.03, -0.063], [0.03, 12.153, -0.012], [-0.063, -0.012, 11.909]], "sites_fractional": [["O", 0.1634, 0.0616, 0.8529], ["La", 0.9818, 0.0901, 0.1006], ["La", 0.8323, 0.7647, 0.7309], ["O", 0.3246, 0.3367, 0.3231], ["La", 0.1718, 0.7643, 0.7666], ["Si", 0.5148, 0.1372, 0.0718], ["O", 0.3993, 0.0687, 0.0917], ["O", 0.4327, 0.9377, 0.4529], ["La", 0.2721, 0.1754, 0.2317], ["O", 0.1216, 0.0471, 0.6044], ["La", 0.4911, 0.3859, 0.0057], ["La", 0.8577, 0.2835, 0.6442], ["La", 0.7619, 0.8256, 0.2696], ["N", 0.4492, 0.5485, 0.4038], ["O", 0.4056, 0.8085, 0.1492], ["La", 0.2283, 0.5586, 0.9956], ["O", 0.7976, 0.6751, 0.9287], ["La", 0.174, 0.262, 0.8789], ["La", 0.9814, 0.0368, 0.7601], ["O", 0.8932, 0.0988, 0.933], ["O", 0.3066, 0.5969, 0.1862], ["O", 0.2975, 0.3747, 0.9737], ["N", 0.5829, 0.7722, 0.3376], ["Si", 0.4536, 0.063, 0.4998], ["La", 0.9588, 0.0751, 0.4155], ["N", 0.624, 0.807, 0.8728], ["La", 0.4342, 0.7624, 0.9657], ["La", 0.5219, 0.2252, 0.7517], ["La", 0.7507, 0.5314, 0.0834], ["N", 0.233, 0.7677, 0.9661], ["O", 0.8852, 0.1034, 0.5915], ["Si", 0.9843, 0.5809, 0.1924], ["O", 0.5842, 0.4683, 0.1763], ["La", 0.4821, 0.9408, 0.2566], ["La", 0.4951, 0.6379, 0.2192], ["O", 0.6125, 0.0529, 0.1247], ["La", 0.3965, 0.7335, 0.4863], ["O", 0.8905, 0.1914, 0.2492], ["N", 0.0348, 0.2988, 0.7308], ["La", 0.2121, 0.9556, 0.4426], ["O", 0.669, 0.8196, 0.605], ["O", 0.8774, 0.6684, 0.1926], ["O", 0.5403, 0.1256, 0.4192], ["O", 0.8229, 0.7156, 0.424], ["La", 0.3437, 0.4941, 0.6947], ["La", 0.9015, 0.3675, 0.3275], ["O", 0.5047, 0.2394, 0.1657], ["O", 0.2861, 0.9699, 0.2628], ["N", 0.1859, 0.5683, 0.7895], ["O", 0.0004, 0.8441, 0.8225], ["O", 0.6928, 0.1906, 0.6826], ["La", 0.7182, 0.0209, 0.9235], ["O", 0.4683, 0.6632, 0.6679], ["La", 0.975, 0.7817, 0.0128], ["La", 0.1647, 0.2544, 0.5524], ["O", 0.6683, 0.4475, 0.9417], ["O", 0.7966, 0.9574, 0.7486], ["O", 0.3019, 0.2368, 0.7308], ["O", 0.3332, 0.1207, 0.5097], ["N", 0.5459, 0.1807, 0.942], ["O", 0.9258, 0.4633, 0.1508], ["O", 0.7198, 0.3332, 0.3694], ["O", 0.1397, 0.1398, 0.3652], ["La", 0.2464, 0.9741, 0.0035], ["La", 0.5128, 0.8502, 0.7152], ["O", 0.641, 0.7038, 0.0803], ["La", 0.6983, 0.1525, 0.2813], ["La", 0.7118, 0.0186, 0.5725], ["La", 0.5187, 0.3703, 0.3381], ["N", 0.7891, 0.8754, 0.041], ["La", 0.0514, 0.4997, 0.6758], ["O", 0.027, 0.5503, 0.323], ["O", 0.4409, 0.5756, 0.9401], ["O", 0.7503, 0.5919, 0.6679], ["La", 0.6165, 0.5662, 0.8039], ["O", 0.502, 0.0459, 0.6299], ["O", 0.1511, 0.1635, 0.0745], ["La", 0.213, 0.7728, 0.1928], ["O", 0.0743, 0.922, 0.1006], ["O", 0.0071, 0.6954, 0.6359], ["N", 0.0787, 0.6364, 0.1094], ["Si", 0.7114, 0.7726, 0.9831], ["N", 0.7717, 0.0049, 0.3726], ["La", 0.2498, 0.5064, 0.3616], ["O", 0.9732, 0.295, 0.4856], ["N", 0.201, 0.4535, 0.5594], ["La", 0.2895, 0.0385, 0.708], ["O", 0.2286, 0.7277, 0.394], ["O", 0.3782, 0.9236, 0.8458], ["La", 0.012, 0.716, 0.4449], ["O", 0.2915, 0.8491, 0.6202], ["O", 0.5095, 0.4107, 0.7573], ["La", 0.6645, 0.6585, 0.4976], ["O", 0.0339, 0.8938, 0.3912]]}, "run_times": ["r²SCAN and HSE06 on the channel's crystal in our DFT code (4 atoms): 11 s on 16 vCPUs (Intel Xeon).", "melt, quench and vibrations of the glass with PET-MAD, 6 runs (94 atoms): 1,555 to 1,747 s each on 4 vCPUs (AMD EPYC).", "r²SCAN relaxation of the glass in our DFT code, 6 runs (94 atoms): 402 to 794 s each on 16 vCPUs (Intel Xeon).", "levels of the glass in our DFT code, once with HSE06 and twice with dielectric-dependent PBE0, 6 runs (94 atoms): 447 to 612 s each on 16 vCPUs (Intel Xeon).", "melt and quench of the insulator on the channel with PET-MAD, 10 runs (275 atoms): 1,205 to 2,449 s each on 16 vCPUs (AMD EPYC).", "r²SCAN relaxation of the stack in our DFT code, 10 runs (365 atoms): 648 to 1,659 s each on 16 vCPUs (Intel Xeon)."]}